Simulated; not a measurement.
{"formula": "K3LiPa2Se6", "space_group": "C2/m", "property": "refractive index and optical absorption", "method": {"name": "r²SCAN+rVV10 by independent particles, moved to HSE06's gap, without excitons, local fields, phonons or spin–orbit coupling", "program": "dft", "known_error": "We have no test on magnets, and in our tests on 54 other crystals with direct gaps over 1.2 eV, it missed the refractive index measured below the gap by 3% on average."}, "notes": ["Spin–orbit coupling, which is left out, splits a partly filled f shell, and may change the gap and this spectrum markedly.", "The onsets share the error of HSE06's gap. We have no test on such magnets, and in our tests on four magnetic dioxides of actinides HSE06 missed the measured gap by 0.3 eV on average.", "Coordinates of k are in the reciprocal axes of the conventional cell.", "The remaining notes are on the crystal's structure and ground state.", "Few compounds of Pa have been made, so a missing competing phase is likelier than usual.", "A partly filled 5f shell has several states in r²SCAN, and a calculation can end in one that is up to 0.1 eV per atom above the lowest, with another gap and another ranking of the magnetic orders.", "r²SCAN puts the filled 5f levels of protactinium too high and the empty ones too low, so the real gap may be much wider than r²SCAN's.", "With spin–orbit coupling a gap in r²SCAN+rVV10 is usually too narrow, so it needn't be nearer the real one than the gap without.", "r²SCAN+rVV10 can choose the wrong magnetic order, or give one to a crystal that really has none."], "caution": "Some of these results are doubtful; see the notes after them.", "structure": {"cell": {"a": 7.335, "b": 12.708, "c": 7.897, "beta": 107.92}, "sites": [["K", "2a", 0, 0, 0], ["K", "4g", 0, 0.3389, 0], ["Li", "2d", 0, 0.5, 0.5], ["Pa", "4h", 0, 0.1672, 0.5], ["Se", "4i", 0.2268, 0, 0.7062], ["Se", "8j", 0.2414, 0.3283, 0.7092]], "relaxed_in": "r²SCAN+rVV10", "starting_structure": "a calculated one from the Alexandria database"}, "values": {"refractive_index_at_long_wavelengths": 2.16, "electronic_permittivity": 4.69, "refractive_index_at_589_nm": 2.27, "refractive_index_at_589_nm_by_polarisation": {"perpendicular to the ab plane": 2.18, "along b": 2.32, "along a": 2.32}, "birefringence_at_long_wavelengths": 0.113, "birefringence_at_589_nm": 0.146, "abbe_number": null, "onset_of_direct_absorption_at_1_per_μm_eV": 2.36, "onset_above_band_gap_eV": 0.0, "onset_of_direct_absorption_at_10_per_μm_eV": 4.33, "direct_absorption_at_589_nm_per_μm": 0, "efficiency_of_an_ideal_solar_cell_0.5_μm_thick_by_direct_absorption_percent": 10.3}, "ground_state": {"method": "r²SCAN+rVV10", "program": "dft", "energy_above_hull_meV_per_atom": 1, "magnetic_order": "antiferromagnetic"}, "notes_on_the_results": {"notes": ["Every transition is moved up by 1.45 eV, which makes the least direct gap 2.36 eV, as in HSE06. That is also its band gap.", "The transition across r²SCAN+rVV10's least direct gap, at the zone-boundary point k = (0.5, 0.5, −0.5), is forbidden or nearly so: its Kane energy 2|p|²/m is under 0.01 eV. No transition at that point up to 3.0 eV higher has a mean Kane energy of 1 eV.", "The polarisations' onsets lie close together: their spread, from where one reaches 1 per μm to where all do, is 0.01 eV.", "Up to 9 eV, the mean ε₂, smoothed by 0.1 eV, has peaks of 0.38 at 3.0 eV and 6.3 at 5.1 eV.", "The mean index rises by 0.0620 from 656 to 486 nm, for an Abbe number of 20.6, which doesn't count, since the crystal absorbs at or near those wavelengths.", "Sunlight (AM1.5G) offers 8.0 mA/cm² above the band gap of 2.36 eV, of which a film 500 nm thick on a mirror, with no reflection at its front, absorbs 5.4. With only the radiative loss of a perfect absorber with that gap, a film's efficiency would be 10.3%. That is as uncertain as the absorption near the edge.", "The shift exceeds the gap that it corrects, so the strength of the absorption near the edge is uncertain. Where that absorption is strong, the index is uncertain too, even at long wavelengths. In a magnet one shift for all transitions is crude, and those within an ion's own shell, which colour many such crystals, are missing. With Pa, spin–orbit coupling could lower the edge by anything from almost nothing to about 1.2 eV, and no value from this spectrum is corrected for that. If p, d or f levels of Pa form a band edge, spin–orbit coupling mixes them, which can brighten a weak or forbidden transition, though not one that parity forbids. r²SCAN+rVV10 misplaces the f levels of Pa, so the transitions from or to them are unreliable.", "The remaining notes are on the crystal's structure and ground state.", "The ground state's moments on protactinium are the spins alone, without the orbital moments that spin–orbit coupling brings. The real moments on protactinium, and their order, may be quite different, or they may vanish."]}, "run_times": {"this_property": ["HSE06 single point with band energies, 2 runs (12 atoms, 3×3×3 k-mesh, bands at 6 k-points, spin-polarised): 4.5 to 7.9 min each on 16 vCPUs (Intel Xeon).", "PBEsol+U single point, 2 runs (12 atoms, 8 k-points, spin-polarised): 34 s to 2.5 min each on 4 vCPUs (Intel Xeon).", "PBEsol+U search for the lowest filling of the orbitals (12 atoms, 8 k-points, spin-polarised, light settings): 2.8 min on 4 vCPUs (Intel Xeon).", "r²SCAN+rVV10 single point with independent-particle optics, 2 runs (12 atoms, 108 k-points, spin-polarised): 88 s (1 k-point for the optics, 44 empty bands) and 37 min (86 empty bands, k·p interpolation between the k-points) on 16 vCPUs (Intel Xeon).", "Together these used 14 vCPU-hours."]}}